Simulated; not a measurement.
{"title": "HBr breaking its H–Br bond, on bare Pt(111)", "sort": "an etchant's dissociation", "process": "chemical etching, by neutral molecules or atoms in a vacuum, with no ions, light or solvent", "equation": "the surface + HBr(g) → Br (on 3 Pt) + H (on 1 Pt)", "notation": "A star marks an atom that is bound to the rest of the solid, a dot a dangling bond, and (g) one molecule or atom in the gas.", "surface": "bare Pt(111).", "molecules": ["HBr, hydrogen bromide"], "series": [{"series": "A molecule breaks one of its bonds on a bare surface (the surface: bare Pt(111))", "what_changes": "the etchant", "here": "HBr"}, {"series": "A molecule breaks one of its bonds on a bare surface (the etchant: HBr)", "what_changes": "the surface and its site", "here": "bare Pt(111)"}], "method": {"slab": "The slab was cut from the bulk crystal, with 4 atomic layers. The lowest 2 are held at the bulk's places. For this record DFT relaxed all but the 32 held atoms of the slab's 64 (Pt₆₄), in a periodic cell of 11.10 by 11.10 Å at 120° (1.07 nm²) that is 22.5 Å high.", "dft": "Plane-wave PAW DFT, with a cutoff of 570 eV (around which the plane waves fade out), a 3×3 mesh of k-points centred on Γ, Gaussian smearing of 0.2 eV and a dipole correction. Each gas is one molecule in a box, at the same cutoff. Structures were converged on r²SCAN+rVV10's own forces, to 0.03 eV/Å unless a doubt says otherwise, by our optimiser, in which a learned potential only chooses the next point. Each energy is then a single point with a search for lower electronic states, magnetic ones included. The values in rev-vdW-DF2 and RPBE are such single points on r²SCAN+rVV10's structures, and not those methods' own minima or saddles. RPBE has no dispersion term, so can put a state that dispersion binds, as it does a large adsorbed molecule, far too high.", "search": "Paths were searched with the potential PET-MAD (PET-MAD-S 1.6, learned from r²SCAN without spin), with D3(BJ) added. From 1 choice of reacting atoms it relaxed 80 poses with the bonds half made, tried to climb from 1 of them to saddles, and drove the bonds from 10 other starts, and found 10 paths, repeats included. One of the lowest paths was then tried in DFT. A lower path, or another reaction altogether, may exist. Any barrier between the gas and the path's start wasn't searched for in DFT. Beside those counts, a second search from 21 new starts, with another learned potential, offered DFT one further path. The lowest product was sought from poses of the whole gas, and then by 415 relaxations in another learned potential, with the fragments set down at random sites or as in like cases' products. DFT relaxed 3 of the forms that those searches gave. The times that are listed leave out those searches' runs on the potentials.", "zero_point_terms": "They are harmonic, from the vibrations of 4 atoms at and around the reacting bonds, with all the others held."}, "known_errors": ["This sort of step hasn't been checked against measurements. Where 17 saddles from the same search were set against experiments, mostly for small molecules on silicon and metals, r²SCAN+rVV10's energy from the gas was off by 0.38 eV on average (70% of their mean size), and too low in 16. In a related check of 14 measured bonds of H, O, Cl and I atoms to metals, r²SCAN+rVV10 overbound by a mean 12% (28% in the four with a halogen), where RPBE erred by 5%.", "In a random 44 steps with a whole barrier, a harder search from another seed moved that by a mean 0.04 eV (3%), and lowered no highest saddle by over 0.05 eV, but in two it found only a barrier 0.3 or 0.5 eV (5 or 48%) higher. Of eight with a partial or stray path, it lowered one by 1.05 eV (75% of those barriers' mean). Of 11 with no barrier, it gave a saddle in one. ", "Energies are electronic ones, extrapolated to no smearing, with no zero-point, thermal or entropy terms and no spin–orbit coupling. They hold for this slab and coverage, and the slab's size wasn't varied for this case."], "doubts": ["Some of these results are doubtful; see the notes after them."], "reacting_bonds": {"mechanism_searched": "One H–Br bond parts. The halves were drawn towards open atoms of the surface, but are free to end anywhere, or to part further.", "site_and_mechanism": "with Br drawn to Pt and H to Pt", "bonds_to_break": ["Br65–H66"], "pairs_that_the_search_drew_together": ["Pt49–Br65", "Pt50–H66"]}, "outcome": "No barrier was found along this path. DFT followed it downhill to the reacted state. It starts 0.25 eV below the reactants apart, with the gas's nearest atom 3.4 Å from one of the surface's.", "values": [{"quantity": "barrier from the path's start to its end", "definition": "No saddle was found, in r²SCAN+rVV10. The other methods didn't test that.", "eV": {"r²SCAN+rVV10": 0.0}}, {"quantity": "reaction energy", "definition": "The energy of the path's end less that of the reactants apart. It's negative where the step releases energy. The product is the minimum in which this path ends, and may not be the lowest.", "eV": {"r²SCAN+rVV10": -1.81, "rev-vdW-DF2": -1.43, "RPBE": -0.68}, "agreement": "The slab's 2 methods with dispersion agree on the sign, and span 0.38 eV, or 21% of r²SCAN+rVV10's value. RPBE, without dispersion, has the same sign as r²SCAN+rVV10.", "zero_point_term_to_add_eV": {"r²SCAN+rVV10": 0.05}}], "notes": ["A separate search over sites and conformers found no product of this equation alone that lies more than 0.05 eV below this path's."], "states": {"about": "All of these are r²SCAN+rVV10's, unless a key names another method. An atom's number is its place in the cell, and a bonded neighbour is any atom within about 1.3 times the sum of the covalent radii, which at a saddle can be a mere contact. Energies count from the surface before the step, with any arriving gas far away. Stiff vibrations are the harmonic ones above 1300 cm⁻¹, of the atoms around the reacting bonds alone. Where a molecule has no bound empty level, its LUMO is a state of its box. A d band's centre is taken from 10 eV below the Fermi level to 5 eV above. The dipole is the whole cell's, and is positive where its positive end is on top.", "in_order": [{"state": "the surface before the step", "is": "a minimum", "bonded_neighbours_Å": {"Pt49": "9 Pt at 2.78 to 2.79", "Pt50": "9 Pt at 2.78 to 2.79"}, "bader_charges_e": {"Pt49": -0.05, "Pt50": -0.05}, "work_function_eV": 5.82, "d_band_centres_from_the_fermi_level_eV": {"Pt49": -2.43, "Pt50": -2.42}, "dipole_e_Å": 0.0}, {"state": "the arriving gas", "is": "a molecule of HBr", "lengths_Å": {"Br65–H66": 1.42}, "stiff_vibrations_per_cm": [2637], "bonded_neighbours_Å": {"Br65": "H66 1.42", "H66": "Br65 1.42"}, "bader_charges_e": {"Br65": -0.13, "H66": 0.13}, "homo_lumo_gap_eV": {"r²SCAN+rVV10": 6.8}}, {"state": "the path's start", "is": "no minimum, but the point from which DFT's free relaxation began, as the potential's search placed it", "energy_eV": -0.25, "lengths_Å": {"Br65–H66": 1.42, "Pt49–Br65": 3.92, "Pt50–H66": 3.4}}, {"state": "the path's end", "is": "a minimum", "energy_eV": -1.81, "lengths_Å": {"Br65–H66": 4.33, "Pt49–Br65": 2.57, "Pt50–H66": 1.54}, "stiff_vibrations_per_cm": [2319], "bonded_neighbours_Å": {"Pt49": "Br65 2.57, 9 Pt at 2.67 to 2.98", "Pt50": "H66 1.54, 9 Pt at 2.70 to 2.89", "Br65": "Pt53 2.57, Pt49 2.57, Pt52 2.58", "H66": "Pt50 1.54"}, "bader_charges_e": {"Pt49": 0.02, "Pt50": -0.01, "Br65": -0.15, "H66": 0.04, "sum over the atoms from the gas": -0.12}, "work_function_eV": 5.49, "dipole_e_Å": 0.19, "other_bonds_since_the_reactants": "Pt52–Br65 and Pt53–Br65 formed"}]}, "structures": {"about": "Positions in Å of the reacting groups and the atoms that hold them, with the vacuum along +z. The minima and saddles are r²SCAN+rVV10's. The slab is periodic in its plane, so two bonded atoms may be printed a cell apart.", "the path's start": "Pt49 -0.01 6.41 12.81; Pt50 -1.39 8.82 12.80; Pt52 1.38 4.01 12.79; Pt53 2.77 6.41 12.79; Br65 -0.44 7.06 16.65; H66 -1.35 8.00 16.10", "the path's end": "Pt49 -0.10 6.46 12.79; Pt50 -1.41 8.84 12.95; Pt52 1.39 3.88 12.79; Pt53 2.88 6.47 12.79; Br65 1.39 5.61 14.70; H66 -1.42 8.89 14.49"}, "notes_on_the_results": {"doubts": ["The program warned of the electronic state or energy of the surface before the step (unconfirmed nonmagnetic state).", "The program warned of the electronic state or energy of the path's start (unconfirmed nonmagnetic state).", "The program warned of the electronic state or energy of the path's end (unconfirmed nonmagnetic state)."]}, "run_times": ["search for the step's paths with the learned potential PET-MAD and D3(BJ) (66 atoms): 387 s on 16 vCPUs (AMD EPYC).", "starts for a second search with the learned potential PET-MAD and D3(BJ) (66 atoms): 153 s on 8 vCPUs (AMD EPYC).", "searches for saddles and their ends with a learned potential, and not DFT (66 atoms): 8 s on one shared H100.", "single points on a second search's paths with the learned potential PET-MAD and D3(BJ) (66 atoms): 26 s on 4 vCPUs (AMD EPYC).", "r²SCAN+rVV10 relaxation, with the learned potential PET-MAD choosing the steps, 4 runs (64 to 66 atoms): 184 to 298 s each on 16 vCPUs (AMD EPYC 9755, Intel Xeon 6975P-C, Intel Xeon Platinum 8488C).", "r²SCAN+rVV10 single point, with a search for lower electronic states, 6 runs (64 to 66 atoms): 1,555 to 3,056 s each on 16 vCPUs (AMD EPYC, AMD EPYC 9755, Intel Xeon).", "r²SCAN+rVV10 relaxation of a molecule in the DFT code, with the learned potential PET-MAD choosing the steps (2 atoms): 16 s on 8 vCPUs (AMD EPYC).", "r²SCAN+rVV10 single point of a molecule in the DFT code, with a search for lower electronic states (2 atoms): 19 s on 8 vCPUs (AMD EPYC).", "r²SCAN+rVV10 search for saddles and their ends in the DFT code, with the learned potential PET-MAD choosing the steps (66 atoms): 1,414 s on 16 vCPUs (Intel Xeon).", "rev-vdW-DF2 single point of a molecule in the DFT code, with a search for lower electronic states (2 atoms): 18 s on 8 vCPUs (AMD EPYC).", "RPBE single point of a molecule in the DFT code, with a search for lower electronic states (2 atoms): 8 s on 8 vCPUs (AMD EPYC).", "rev-vdW-DF2 single point, with a search for lower electronic states, 2 runs (64 to 66 atoms): 801 to 943 s each on 16 vCPUs (Intel Xeon).", "RPBE single point, with a search for lower electronic states, 2 runs (64 to 66 atoms): 487 to 1,190 s each on 16 vCPUs (Intel Xeon).", "r²SCAN+rVV10 force constants by finite differences in the DFT code, 2 runs (64 to 66 atoms): 433 to 1,288 s each on 16 vCPUs (AMD EPYC, Intel Xeon).", "r²SCAN+rVV10 force constants by finite differences in the DFT code (2 atoms): 28 s on 8 vCPUs (AMD EPYC)."]}